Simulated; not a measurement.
{"material": "rutile TiO₂ with 4 Zn for Ti and 8 Ta for Ti in 12 formula units, in the lowest arrangement found, stress-free", "wanted": "its permittivity, soft modes and gap, as a capacitor's dielectric", "series": ["rutile TiO₂ with n times 1 Zn for Ti and 2 Ta for Ti, in the lowest arrangement found, stress-free: the share changes", "rutile TiO₂ with 4 M for Ti and 8 Ta for Ti in 12 formula units, in the lowest arrangement found, stress-free: M changes", "rutile TiO₂ with 4 Zn for Ti and 8 M for Ti in 12 formula units, in the lowest arrangement found, stress-free: M changes", "rutile TiO₂ with 4 Zn for Ti in 12 formula units, made neutral, in the lowest arrangement found, stress-free: what makes it neutral changes"], "method": "Plane-wave PAW DFT in VASP 6.6.1 (a patched build, r10), at 0 K and without spin, in a neutral periodic cell, Zn₄Ta₈O₂₄. It has a cutoff of 600 eV, mostly the GW potentials, a correction for Pulay stress, and 8 k-points, moved a quarter of a step off Γ. The learned potential PET-MAD relaxed all 28 distinct arrangements of the added and missing atoms. It then searched for distortions from 202 shaken starts, and PBEsol relaxed its lowest minimum. The arrangements had two searches, of which the second and longer favoured symmetric ones, and replaced the first only if PBEsol put it 3 meV per formula unit lower. As the cell repeats, its added Ta and Zn atoms form an endless network of sites under 4.7 Å apart. Each functional relaxed the atoms and the lattice itself, and went on downhill wherever a vibration at Γ was unstable, alone or with a strain, whose stiffness was taken from the learned potential. So only distortions with this cell's period were tried. Force constants are by central differences: along all 105 directions in PBEsol, and along the soft and polar ones (21 in r²SCAN+rVV10 and 17 in the LDA) in the others, with PBEsol's between the rest. Optical permittivities and Born charges are by perturbation theory, which VASP doesn't have for meta-GGAs. So each permittivity that is labelled r²SCAN+rVV10 has that functional's structure and forces, but PBEsol's optical part and Born charges on that structure. For fields of 1 MV/cm, the atoms are relaxed at fixed strain under the field's forces on their zero-field Born charges, with the symmetry that the field leaves. Gaps are on a finer mesh through Γ. A hybrid's is for the r²SCAN+rVV10 structure, as PBEsol's gap there plus the hybrid's change from it on a coarse mesh. The dielectric-dependent hybrid is PBE0 with its share of exact exchange set to 1 over PBEsol's mean optical permittivity there. In r²SCAN+rVV10 the force on an atom of Zn has a numerical ripple as it crosses the real-space grid. That was measured by sliding the whole crystal rigidly, at one k-point, and taken off the force constants, though some of it remains in the structure and in the values in a field. ", "definitions": "Permittivities are relative and at fixed strain, for one domain with classical ions at 0 K, and have no part from moving walls, hopping defects or carriers. a, b and c are the conventional axes of the ideal rutile structure, as this cell deforms them. Where it shears them, values along a, b and c are along the three perpendicular directions that lie nearest to them. A mean is a third of the trace. A numerical range is for every force constant being 0.1 eV/Å² stiffer or softer, and a permittivity is given as over a value where a direction that carries a dipole is too flat to resolve. The permittivity between two fields is the change in electric displacement over the change in field, each applied to the relaxed cell. An axis's soft mode is the lowest transverse vibration that gives at least a tenth of the ions' permittivity along it, or else the one that gives most. Where several give about a tenth, a slight change in the forces can change which that is. A negative frequency is an imaginary one. A polar distortion is one that allows a polarisation which the ions on their ideal sites wouldn't, and may be only a dopant's off-centring. Shifts are from the nearest ideal sites, less the anions' mean shift. Their polarisation has no part from the electrons, and includes that of the atoms that move around a dopant or vacancy, which isn't ferroelectricity. Space groups hold within 0.012 Å, and coordinations are Hoppe's effective ones. A cell's framework is the bonds of the cations on Ti's sites, up to 1.3 times each one's mean length. The cell counts as its phase while it keeps most of the ideal framework's bonds, gains few others, and keeps roughly its shape, so it may be tilted, distorted, or rebuilt around a dopant.", "known_errors": ["Against measurements, where the first method is judged by marks that were set beforehand. In these checks alone, a cell with any polar distortion counts as having a 1/ε of 0, since none of the measured crystals is ferroelectric.", "1/ε of rutile, anatase, SnO₂ and GeO₂ at room temperature, in r²SCAN+rVV10, PBEsol and the LDA: 7 values are off by a mean 27%, 31% and 21%, or with signs −23%, −31% and −19% (mark 20%). That misses.", "1/ε of rutile, titanates and BaZrO₃ under 50 K, in r²SCAN+rVV10, PBEsol and the LDA: 6 values are off by a mean 32%, 49% and 31%, or with signs −27%, −49% and −2.7% (mark 20%). That misses.", "1/ε between undoped oxides or their axes, in r²SCAN+rVV10, PBEsol and the LDA: 20 changes are off by 23%, 24% and 26% of their mean size (mark 50%); the sign is right in 20, 20 and 20 of 20 (mark 80%). That passes. Scored again afterwards, with each polar cell's own permittivity: 20 changes are off by 24%, 26% and 26% of their mean size; the sign is right in 20, 19 and 20 of 20.", "1/ε with doping or alloying, in rutile, perovskites and MgO, where Al in rutile has only a sign, in r²SCAN+rVV10, PBEsol and the LDA: 7 changes are off by 132%, 122% and 136% of their mean size (mark 50%); the sign is right in 8, 5 and 7 of 10 (mark 80%). That misses. Scored again afterwards, with each polar cell's own permittivity: 7 changes are off by 62%, 72% and 63% of their mean size; the sign is right in 8, 6 and 7 of 10.", "SrTiO₃'s permittivity between ±1 MV/cm at room temperature, from a fit that is probably extrapolated, and which of two directions in rutile a field lowers more, in r²SCAN+rVV10, PBEsol and the LDA: 1 value is off by 39%, 54% and 17%, or with signs 39%, 54% and 17% (mark 30%); the sign is right in 1, 1 and 1 of 1 (mark 100%). That misses.", "Undoped oxides' soft modes at room temperature, in r²SCAN+rVV10, PBEsol and the LDA: 11 values are off by a mean 17%, 27% and 15%, or with signs −14%, −27% and −9% (mark 15%). That misses.", "Undoped oxides' lattice constants at room temperature, in r²SCAN+rVV10, PBEsol and the LDA: 12 values are off by a mean 0.2%, 0.3% and 1.2%, or with signs −0.2%, −0.3% and −1.2% (mark 0.5%). That passes.", "Undoped oxides' optical permittivity, which for the first method is PBEsol's on its structure, in r²SCAN+rVV10, PBEsol and the LDA: 7 values are off by a mean 15%, 16% and 15%, or with signs 15%, 16% and 15% (mark 10%). That misses.", "Undoped oxides' gaps, mostly optical ones, in HSE06, the dielectric-dependent hybrid, r²SCAN+rVV10, PBEsol and the LDA: 18 values are off by a mean 8%, 6%, 29%, 42% and 40%, or with signs −2.6%, 3.0%, −29%, −42% and −40% (mark 10%); 11 changes are off by 38%, 20%, 38%, 48% and 43% of their mean size (mark 50%); the sign is right in 10, 11, 10, 9 and 10 of 11 (mark 80%). That passes.", "Undoped rutile TiO₂ is much too soft here. Its permittivity in r²SCAN+rVV10 is about 270 along a and 440 along c, against a measured 90 and 167 at room temperature, and 115 and 251 at 4 K (Samara and Peercy). So it probably turns polar too readily with strain or dopants. In PBEsol even the stress-free crystal distorts, by its vibration at (½, ½, ¼), which the real one doesn't.", "A ferroelectric cell's permittivity is that of one frozen domain. So a dopant or strain that makes it more polar can lower it here, and yet raise it at room temperature, by bringing the Curie point nearer. No such permittivity has a check against measurements.", "A finer k-mesh moved a soft mode's force constant by up to 0.1 eV/Å² in rutile, anatase and SrTiO₃, which is about 3% of a permittivity of 100, and 30% of one of 1,000. Equivalent axes can differ by as much. Four cases were repeated whole on finer meshes, which moved their gaps by under 1%.", "In the first 63 repeats in Quantum ESPRESSO, with other potentials, PBEsol's 1/ε differed by a median 3%. Soft crystals differed more: KTaO₃'s permittivity was about 330 here and 2,500 there, and BaO's 109 and 75.", "A doped cell is one arrangement, and not an average over them. So the arrangement, and the cell's shape, can decide the sign of a change, and of a trend with the share.", "The learned potential slightly favours polar forms. Of the first 135 cells that were searched again from another seed, two ended lower, by 1 and 4 meV per formula unit. "], "static_permittivity_along_a_b_c": {"r²SCAN+rVV10": [36.6, 36.6, 35.1], "PBEsol": [39.5, 39.5, 37.4], "LDA": [36.0, 36.0, 35.1]}, "mean_static_permittivity": {"r²SCAN+rVV10": 36.1, "PBEsol": 38.8, "LDA": 35.7}, "optical_permittivity_along_a_b_c": {"PBEsol on the r²SCAN+rVV10 structure": [5.52, 5.52, 5.92], "PBEsol": [5.52, 5.52, 5.9], "LDA": [5.57, 5.57, 5.97]}, "along b (the most polarisable axis in PBEsol)": {"static_permittivity's_numerical_range": {"r²SCAN+rVV10": [36.0, 37.1], "PBEsol": [38.8, 40.2], "LDA": [35.5, 36.6]}, "permittivity_between_fields_of_±1_MV_per_cm": {"r²SCAN+rVV10": 36.7, "PBEsol": 39.4, "LDA": 36.1}, "polarisation_gained_in_each_field_uC_per_cm2": {"r²SCAN+rVV10": [3.16, 3.16], "PBEsol": [3.4, 3.4], "LDA": [3.1, 3.1]}, "energy_stored_in_each_field_J_per_cm3": {"r²SCAN+rVV10": [1.53, 1.53], "PBEsol": [1.71, 1.71], "LDA": [1.55, 1.55]}}, "soft_mode_along_a_b_c_per_cm": {"r²SCAN+rVV10": [164, 164, 217], "PBEsol": [151, 151, 204], "LDA": [161, 161, 214]}, "its_share_of_the_ions'_permittivity": {"r²SCAN+rVV10": [0.17, 0.17, 0.12], "PBEsol": [0.19, 0.19, 0.16], "LDA": [0.18, 0.18, 0.11]}, "the_cell's_lowest_and_highest_optical_vibration_per_cm": {"PBEsol": [34, 878]}, "gap_eV": {"r²SCAN+rVV10": 3.41, "PBEsol": 2.85, "LDA": 2.79, "HSE06": 4.52, "dielectric-dependent hybrid": 4.58}, "dielectric-dependent_hybrid's_share_of_exact_exchange": 0.177, "space_group": {"r²SCAN+rVV10": "P4_2/mnm", "PBEsol": "P4_2/mnm", "LDA": "P4_2/mnm"}, "a_b_c_A": {"r²SCAN+rVV10": [4.726, 4.726, 3.061], "PBEsol": [4.744, 4.744, 3.052], "LDA": [4.701, 4.701, 3.032]}, "angles_deg": {"r²SCAN+rVV10": [90.0, 90.0, 90.0], "PBEsol": [90.0, 90.0, 90.0], "LDA": [90.0, 90.0, 90.0]}, "volume_per_formula_unit_A3": {"r²SCAN+rVV10": 34.19, "PBEsol": 34.34, "LDA": 33.51}, "what_explains_them_in_r²SCAN+rVV10": {"by_element": {"Ta": {"mean_bond_A": 1.983, "shortest_bond_A": 1.975, "coordination": 6.0, "largest_shift_A": 0.01, "mean_PBEsol_born_charge_along_a_b_c_e": [7.13, 7.13, 7.9]}, "Zn": {"mean_bond_A": 2.103, "shortest_bond_A": 2.074, "coordination": 6.0, "largest_shift_A": 0.0, "mean_PBEsol_born_charge_along_a_b_c_e": [2.58, 2.58, 2.83]}, "O": {"largest_shift_A": 0.11, "mean_PBEsol_born_charge_along_a_b_c_e": [-2.81, -2.81, -3.1]}}, "framework's_bonds": {"ideal": 72, "lost": 0, "new": 0}, "valence_edge": {"over_the_mean_potential_at_the_oxygen_cores_eV": 122.58, "elements'_shares": {"O": 1.0}}, "conduction_edge": {"over_the_mean_potential_at_the_oxygen_cores_eV": 126.0, "elements'_shares": {"Ta": 0.72, "Zn": 0.17, "O": 0.11}}}, "changes": {"from": "rutile TiO₂, stress-free", "1000 over the mean static permittivity": {"r²SCAN+rVV10": 24.6, "PBEsol": 23.7, "LDA": 23.9, "methods_agree_on_the_sign": "yes"}, "the permittivity between fields of ±1 MV/cm along the most polarisable axis": {"r²SCAN+rVV10": -267.3, "PBEsol": -375.6, "LDA": -235.9, "methods_agree_on_the_sign": "yes"}, "the gap, in eV": {"r²SCAN+rVV10": 1.2, "PBEsol": 0.98, "LDA": 0.95, "HSE06": 1.12, "dielectric-dependent hybrid": 1.58, "methods_agree_on_the_sign": "yes"}}, "r²SCAN+rVV10_structure": {"cell_A": [[4.726, 4.726, 0.0], [4.726, -4.726, 0.0], [0.0, 0.0, -9.182]], "fractional_positions": {"Ta": "0.0000 0.5000 0.8322; 0.0000 0.5000 0.1678; 0.5000 0.0000 0.8322; 0.0000 0.0000 0.6678; 0.0000 0.0000 0.3322; 0.5000 0.0000 0.1678; 0.5000 0.5000 0.6678; 0.5000 0.5000 0.3322", "Zn": "0.0000 0.5000 0.5000; 0.5000 0.0000 0.5000; 0.0000 0.0000 0.0000; 0.5000 0.5000 0.0000", "O": "0.0000 0.2041 0.8234; 0.0000 0.7959 0.8234; 0.2041 0.5000 0.6766; 0.0000 0.1897 0.5000; 0.0000 0.8103 0.5000; 0.2041 0.5000 0.3234; 0.0000 0.2041 0.1766; 0.0000 0.7959 0.1766; 0.1897 0.5000 0.0000; 0.5000 0.2959 0.8234; 0.2959 0.0000 0.6766; 0.7041 0.0000 0.6766; 0.5000 0.3103 0.5000; 0.2959 0.0000 0.3234; 0.7041 0.0000 0.3234; 0.5000 0.2959 0.1766; 0.3103 0.0000 0.0000; 0.6897 0.0000 0.0000; 0.5000 0.7041 0.8234; 0.5000 0.6897 0.5000; 0.5000 0.7041 0.1766; 0.7959 0.5000 0.6766; 0.7959 0.5000 0.3234; 0.8103 0.5000 0.0000"}}, "run_times": ["a search with the learned potential PET-MAD, 3 runs (36 atoms): 162 to 298 s each on 16 vCPUs (AMD EPYC, Intel Xeon).", "a search with the learned potential PET-MAD, 3 runs (36 atoms): 237 to 354 s each on 32 vCPUs (AMD EPYC).", "PBEsol relaxation in VASP, 13 runs (36 atoms): 231 to 753 s each on 32 vCPUs (AMD EPYC, Intel Xeon).", "PBEsol forces on displaced atoms in VASP, 13 runs (36 atoms): 798 to 2,038 s each on 32 vCPUs (AMD EPYC, Intel Xeon).", "r²SCAN+rVV10 relaxation in VASP, 4 runs (36 atoms): 1,125 to 1,626 s each on 32 vCPUs (AMD EPYC, Intel Xeon).", "PBEsol permittivity and Born charges by perturbation theory in VASP, 3 runs (36 atoms): 1,079 to 2,804 s each on 32 vCPUs (AMD EPYC, Intel Xeon).", "r²SCAN+rVV10 forces on displaced atoms in VASP, 10 runs (36 atoms): 777 to 2,208 s each on 32 vCPUs (AMD EPYC, Intel Xeon).", "r²SCAN+rVV10 forces on a crystal that slides across the grid in VASP, 5 runs (36 atoms): 633 to 2,216 s each on 16 vCPUs (AMD EPYC, Intel Xeon).", "r²SCAN+rVV10 relaxation under constant forces in VASP (36 atoms): 733 s on 32 vCPUs (AMD EPYC).", "r²SCAN+rVV10 levels on a fine mesh in VASP (36 atoms): 919 s on 32 vCPUs (AMD EPYC).", "PBEsol relaxation under constant forces in VASP (36 atoms): 241 s on 32 vCPUs (AMD EPYC).", "PBEsol levels on a fine mesh in VASP, 4 runs (36 atoms): 343 to 771 s each on 32 vCPUs (AMD EPYC, Intel Xeon).", "LDA relaxation in VASP, 3 runs (36 atoms): 296 to 1,197 s each on 32 vCPUs (AMD EPYC, Intel Xeon).", "LDA forces on displaced atoms in VASP, 4 runs (36 atoms): 334 to 1,164 s each on 32 vCPUs (AMD EPYC, Intel Xeon).", "LDA permittivity and Born charges by perturbation theory in VASP (36 atoms): 1,161 s on 32 vCPUs (AMD EPYC).", "LDA relaxation under constant forces in VASP (36 atoms): 174 s on 32 vCPUs (AMD EPYC).", "LDA levels on a fine mesh in VASP (36 atoms): 373 s on 32 vCPUs (Intel Xeon).", "HSE06 single point in VASP, 3 runs (36 atoms): 2,292 to 5,244 s each on 32 vCPUs (AMD EPYC, Intel Xeon).", "dielectric-dependent hybrid single point in VASP (36 atoms): 2,048 s on 32 vCPUs (AMD EPYC)."]}